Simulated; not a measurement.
{"material": "amorphous SiO₂/largely crystalline HfO₂ with an oxide layer of 50% Na and 50% Ti", "family": "dipole layers between amorphous silica and largely crystalline hafnia", "design": {"dopant": "Ti", "codopant": "Na", "share": 50}, "added_cations_1e14_per_cm2": {"Na": 3.63, "Ti": 3.63}, "method": "Learned potentials made this structure. NEP89 quenched the two films, and PET-MAD relaxed them, and then, with every mass set to 25 u, melted the middle of the stack at 5000 K, held it at 3200 K for 4.5 ps, cooled it to 1400 K in 9 ps and then to 100 K, and relaxed it. r²SCAN at 500 eV (PAW, Γ point, dipole correction) then relaxed it for up to 12 steps, towards 0.12 eV/Å. Atoms tagged 0 stayed where the potentials put them, and those tagged 2 moved as one body. The undoped stacks' and crystalline oxides' values were calculated beforehand in the DFT code, with the same PAW files. A threshold shift is the vacuum step of a blank, which is the same stack with a layer of HfO₂, less this stack's.", "check_against_measurements": "This method missed its check: for six elements, differences between mean shifts were 0.32 V off, where 0.25 was allowed and predicting no change gives 0.44. That supports a large change's direction, and not its size. The other quantities are unchecked. No measured shift was compared for Na. Measured with Ti alone, in other stacks: about +0.25 V for 1 nm of its oxide (Maeng et al., Applied Physics Letters 96, 082905, 2010).", "limits": "There is no silicon channel, gate metal or fixed charge, and the layer was put at the interface by hand. The potentials have no explicit long-range electrostatics. PET-MAD's energies favour large dipoles more than r²SCAN's do, so it probably exaggerates differences between layers. The slab's free faces can set its gap. The melt's height is fixed by an assumed volume for each oxide, which the added thickness mostly repeats.", "note": "This is one small glass. Its step scatters from glass to glass by 0.6 to 1.2 V, depending on the layer, so only the mean of many is a prediction. A state's shares are as the DFT code divides it among the atoms, and another division would give other shares.", "zero_of_the_shifts": "The blank only adds HfO₂ to HfO₂, which should shift nothing, yet its vacuum step lies 0.26 ± 0.05 V from that of the stack with no layer, for an unknown cause. So the zero of these shifts is unsure by about that much, and those from the blank were mostly more negative than the measured ones.", "threshold_shift_of_all_cells_V": {"mean": -0.97, "standard_error": 0.075, "cells": 127, "mean_from_the_stack_with_no_layer": -0.704}, "r2SCAN": {"vacuum_step_hafnia_less_silica_eV": -0.311, "slab_gap_eV": 2.963, "highest_filled_state_shares": {"Si": 0.0, "O": 0.94, "Hf": 0.06, "Ti": 0.0, "Na": 0.0}, "lowest_empty_state_shares": {"Si": 0.01, "O": 0.21, "Hf": 0.01, "Ti": 0.77, "Na": 0.0}, "threshold_shift_V": -1.233, "largest_force_left_eV_per_angstrom": 0.154, "dopants": {"Na": {"effective_coordination_number": 3.96, "oxygen_bond_angstrom": 2.338, "share_of_its_oxygens_on_Si": 0.43, "share_of_its_oxygens_on_Hf": 0.57}, "Ti": {"effective_coordination_number": 4.0, "oxygen_bond_angstrom": 1.841, "share_of_its_oxygens_on_Si": 0.38, "share_of_its_oxygens_on_Hf": 0.56}}, "Si_O_Si_bridges": 44, "oxygens_on_one_Si": 8, "O_O_bonds": 0}, "structure_from_the_learned_potentials": {"cell_angstrom": [10.5, 10.5, 28.0], "elements": "Si O Si Si Si O O O O Si O O Si O O O O O Si O O Si O O Si Si O Si O Si O O O O Si O O Si O Si O O O Si Si O Si Si Si O Si O O O Si O O O O O O O O Si O O O O O Si O O Hf O Hf O O O O O O Hf O O O Hf Hf O Hf O O Hf Hf Hf O O Hf O Hf O O Hf Hf Hf O Hf O O O Hf O O Hf Hf Hf O O O O O O Hf O O Hf O O O O O O O O O O Hf O O Hf Hf O O O O O O Ti Na O O Na Ti Na O O Ti Ti Na O O O O", "tags": "000010011100010000011100110110011101101110000110110000111001101111001000221212122212212122222111211121122122221122122121122111222221111112111111111111111111111111", "positions_angstrom": [[8.664, 9.329, 6.052], [10.185, 8.838, 5.991], [7.684, 6.596, 5.905], [7.259, 2.282, 8.331], [8.807, 8.362, 11.003], [2.057, 10.131, 5.973], [5.978, 1.662, 7.537], [2.609, 5.76, 11.232], [4.579, 7.496, 11.711], [2.766, 2.35, 8.903], [9.453, 3.037, 5.058], [3.985, 9.291, 7.448], [4.941, 5.082, 6.078], [10.186, 10.495, 9.142], [10.035, 4.465, 7.307], [1.264, 8.725, 8.037], [8.048, 9.364, 7.572], [1.68, 3.224, 8.104], [7.469, 8.053, 8.371], [1.54, 1.277, 12.774], [3.565, 7.305, 9.285], [0.877, 1.164, 14.336], [6.226, 5.941, 5.562], [8.746, 0.332, 5.442], [5.216, 4.358, 9.012], [3.938, 6.482, 10.635], [8.416, 2.32, 7.216], [9.207, 0.701, 10.228], [4.107, 3.191, 9.189], [5.539, 1.998, 5.991], [4.389, 0.881, 5.721], [8.643, 4.969, 13.756], [10.143, 8.017, 10.121], [7.897, 1.391, 9.564], [3.386, 0.126, 6.762], [2.143, 1.862, 10.306], [0.53, 4.97, 9.757], [2.026, 5.938, 5.926], [8.849, 9.992, 11.319], [4.828, 9.163, 11.667], [6.706, 3.683, 8.957], [6.88, 1.986, 5.069], [7.811, 8.13, 5.304], [4.512, 8.522, 8.749], [0.859, 4.606, 8.221], [10.061, 1.825, 11.052], [1.098, 2.15, 11.48], [1.22, 8.806, 6.415], [1.121, 5.135, 11.252], [5.051, 5.334, 10.297], [9.922, 4.499, 5.678], [8.8, 5.603, 5.283], [1.813, 5.718, 7.526], [5.887, 7.891, 8.231], [9.406, 6.297, 13.216], [1.291, 3.68, 11.957], [6.184, 9.489, 12.366], [4.932, 5.23, 7.682], [3.539, 5.602, 5.46], [2.043, 1.514, 15.385], [0.567, 10.059, 14.142], [0.9, 5.006, 5.162], [4.698, 9.508, 10.05], [0.616, 9.171, 9.459], [7.633, 8.053, 9.961], [3.17, 6.974, 17.41], [4.967, 3.49, 5.767], [1.839, 7.519, 5.672], [7.955, 9.378, 15.39], [8.409, 1.913, 5.644], [7.998, 6.759, 7.519], [3.024, 1.074, 8.006], [6.309, 5.284, 21.416], [7.42, 3.534, 21.126], [4.526, 0.036, 18.849], [10.142, 0.031, 20.928], [3.398, 3.566, 17.143], [7.751, 1.784, 22.94], [5.701, 0.238, 17.143], [4.942, 1.781, 22.892], [10.141, 3.526, 20.924], [3.644, 0.031, 22.515], [2.958, 0.006, 17.386], [2.172, 0.03, 21.123], [7.422, 0.036, 21.126], [1.956, 8.759, 17.676], [1.057, 1.781, 21.405], [8.276, 7.382, 17.137], [1.059, 8.781, 21.407], [2.5, 8.782, 22.937], [2.5, 1.784, 22.931], [8.896, 3.531, 22.513], [1.059, 5.28, 21.406], [10.025, 3.706, 18.793], [6.086, 1.727, 19.256], [6.34, 3.603, 17.45], [6.31, 8.785, 21.414], [3.565, 5.186, 19.044], [9.549, 8.538, 16.082], [3.585, 9.798, 12.576], [4.893, 0.034, 20.932], [4.593, 7.002, 18.929], [2.114, 5.15, 17.536], [8.896, 0.033, 22.515], [7.753, 5.282, 22.942], [2.163, 1.942, 17.432], [10.194, 1.782, 22.884], [4.943, 5.282, 22.89], [2.171, 7.031, 21.124], [6.306, 1.784, 21.415], [5.412, 8.65, 15.452], [2.752, 8.354, 15.427], [3.645, 7.03, 22.516], [3.642, 3.531, 22.515], [9.93, 0.106, 18.801], [10.139, 7.03, 20.924], [4.943, 8.781, 22.887], [1.673, 7.811, 13.068], [2.5, 5.281, 22.936], [0.733, 9.018, 19.255], [5.743, 6.843, 17.195], [8.899, 7.031, 22.515], [7.753, 8.787, 22.941], [8.887, 2.003, 18.452], [4.784, 3.557, 18.804], [3.456, 8.763, 19.127], [4.892, 7.031, 20.931], [10.194, 5.279, 22.881], [4.892, 3.531, 20.932], [2.172, 3.533, 21.119], [10.195, 8.776, 22.883], [2.084, 5.564, 15.328], [8.657, 5.065, 19.074], [5.978, 8.765, 19.066], [3.574, 1.865, 18.969], [6.722, 8.846, 17.017], [0.955, 5.146, 19.187], [7.421, 7.035, 21.131], [7.176, 1.664, 17.465], [7.425, 5.454, 17.683], [0.833, 1.672, 19.099], [8.17, 10.141, 17.922], [6.052, 5.382, 19.292], [0.709, 7.363, 16.693], [0.094, 5.886, 12.209], [4.77, 6.082, 14.517], [8.838, 3.457, 15.007], [3.935, 10.363, 15.138], [8.833, 4.37, 16.54], [0.824, 3.516, 17.201], [6.315, 7.447, 13.412], [1.792, 9.482, 12.583], [7.644, 0.09, 13.557], [8.552, 7.418, 12.318], [9.967, 7.182, 14.484], [1.474, 7.157, 14.894], [4.376, 7.205, 15.734], [3.363, 4.407, 13.924], [10.169, 2.25, 14.452], [0.224, 10.0, 16.991], [7.621, 2.219, 15.442], [1.547, 9.535, 10.735]]}, "structure_after_r2SCAN": {"cell_angstrom": [10.5, 10.5, 28.0], "elements": "Si O Si Si Si O O O O Si O O Si O O O O O Si O O Si O O Si Si O Si O Si O O O O Si O O Si O Si O O O Si Si O Si Si Si O Si O O O Si O O O O O O O O Si O O O O O Si O O Hf O Hf O O O O O O Hf O O O Hf Hf O Hf O O Hf Hf Hf O O Hf O Hf O O Hf Hf Hf O Hf O O O Hf O O Hf Hf Hf O O O O O O Hf O O Hf O O O O O O O O O O Hf O O Hf Hf O O O O O O Ti Na O O Na Ti Na O O Ti Ti Na O O O O", "tags": "000010011100010000011100110110011101101110000110110000111001101111001000221212122212212122222111211121122122221122122121122111222221111112111111111111111111111111", "positions_angstrom": [[8.664, 9.329, 6.052], [10.185, 8.838, 5.991], [7.684, 6.596, 5.905], [7.259, 2.282, 8.331], [8.858, 8.439, 10.978], [2.057, 10.131, 5.973], [5.978, 1.662, 7.537], [2.71, 5.717, 11.192], [4.66, 7.559, 11.671], [2.792, 2.37, 8.885], [9.453, 3.037, 5.058], [3.985, 9.291, 7.448], [4.941, 5.082, 6.078], [10.219, 10.557, 9.085], [10.035, 4.465, 7.307], [1.264, 8.725, 8.037], [8.048, 9.364, 7.572], [1.68, 3.224, 8.104], [7.469, 8.053, 8.371], [1.56, 1.244, 12.658], [3.574, 7.32, 9.3], [1.185, 1.269, 14.307], [6.226, 5.941, 5.562], [8.746, 0.332, 5.442], [5.242, 4.375, 9.012], [4.006, 6.501, 10.64], [8.416, 2.32, 7.216], [9.241, 0.754, 10.177], [4.133, 3.207, 9.174], [5.539, 1.998, 5.991], [4.389, 0.881, 5.721], [8.863, 5.163, 13.721], [10.193, 8.098, 10.106], [7.892, 1.4, 9.556], [3.386, 0.126, 6.762], [2.185, 1.913, 10.293], [0.564, 4.987, 9.752], [2.026, 5.938, 5.926], [8.905, 10.064, 11.274], [4.946, 9.216, 11.584], [6.726, 3.693, 8.939], [6.88, 1.986, 5.069], [7.811, 8.13, 5.304], [4.512, 8.522, 8.749], [0.859, 4.606, 8.221], [10.078, 1.899, 10.977], [1.11, 2.202, 11.431], [1.22, 8.806, 6.415], [1.203, 5.161, 11.233], [5.134, 5.374, 10.278], [9.922, 4.499, 5.678], [8.8, 5.603, 5.283], [1.813, 5.718, 7.526], [5.887, 7.891, 8.231], [9.634, 6.49, 13.194], [1.25, 3.71, 11.954], [6.322, 9.546, 12.238], [4.932, 5.23, 7.682], [3.539, 5.602, 5.46], [2.52, 1.723, 15.076], [0.799, 10.15, 14.262], [0.9, 5.006, 5.162], [4.757, 9.554, 9.984], [0.649, 9.24, 9.434], [7.682, 8.063, 9.953], [3.539, 7.148, 17.213], [4.967, 3.49, 5.767], [1.839, 7.519, 5.672], [8.361, 9.539, 15.054], [8.409, 1.913, 5.644], [7.998, 6.759, 7.519], [3.024, 1.074, 8.006], [6.824, 5.484, 21.16], [7.936, 3.734, 20.87], [5.148, 0.232, 18.563], [10.657, 0.232, 20.672], [3.829, 3.691, 16.874], [8.266, 1.985, 22.684], [6.458, 0.432, 16.929], [5.457, 1.982, 22.636], [10.656, 3.727, 20.668], [4.16, 0.231, 22.259], [3.688, 0.195, 17.027], [2.688, 0.231, 20.867], [7.937, 0.236, 20.871], [2.533, 9.043, 17.411], [1.572, 1.981, 21.149], [8.658, 7.422, 16.697], [1.574, 8.981, 21.152], [3.016, 8.982, 22.682], [3.015, 1.984, 22.675], [9.412, 3.731, 22.257], [1.574, 5.48, 21.15], [10.468, 3.833, 18.549], [6.57, 1.986, 18.982], [6.656, 3.847, 17.129], [6.825, 8.986, 21.158], [4.02, 5.358, 18.818], [10.057, 9.119, 15.852], [3.737, 9.95, 12.446], [5.408, 0.234, 20.676], [5.04, 7.182, 18.698], [2.56, 5.257, 17.34], [9.411, 0.234, 22.259], [8.268, 5.482, 22.686], [2.577, 1.996, 17.217], [10.71, 1.982, 22.629], [5.458, 5.483, 22.635], [2.686, 7.231, 20.868], [6.822, 1.985, 21.16], [5.826, 8.788, 15.221], [3.169, 8.5, 15.162], [4.16, 7.23, 22.26], [4.158, 3.731, 22.259], [10.484, 0.294, 18.602], [10.655, 7.23, 20.668], [5.458, 8.981, 22.632], [1.896, 7.951, 12.912], [3.015, 5.481, 22.681], [1.298, 9.233, 18.982], [6.125, 7.004, 16.962], [9.414, 7.232, 22.26], [8.268, 8.988, 22.686], [9.315, 2.057, 18.175], [5.194, 3.729, 18.571], [4.005, 8.995, 18.857], [5.407, 7.232, 20.676], [10.71, 5.48, 22.625], [5.407, 3.732, 20.677], [2.687, 3.733, 20.864], [10.71, 8.977, 22.628], [2.31, 5.717, 15.24], [9.132, 5.234, 18.807], [6.516, 8.955, 18.787], [4.034, 2.005, 18.716], [7.234, 8.907, 16.71], [1.379, 5.297, 18.935], [7.936, 7.235, 20.876], [7.606, 2.074, 17.148], [7.894, 5.668, 17.435], [1.313, 1.923, 18.938], [9.07, 9.867, 17.533], [6.53, 5.58, 19.038], [1.078, 7.861, 16.457], [0.251, 6.043, 12.13], [5.074, 6.146, 14.4], [9.137, 3.576, 14.783], [4.36, 10.485, 14.774], [9.172, 4.257, 16.424], [1.276, 3.626, 16.979], [6.561, 7.496, 13.246], [1.957, 9.612, 12.463], [7.705, 0.291, 13.401], [8.683, 7.528, 12.31], [10.298, 7.374, 14.368], [1.774, 7.327, 14.759], [4.744, 7.371, 15.54], [3.895, 4.167, 14.555], [10.481, 2.331, 14.446], [1.027, 10.647, 16.844], [7.834, 2.39, 15.048], [1.645, 9.638, 10.637]]}, "run_times": ["melt and quench of 2 cells with the learned potential PET-MAD, 64 runs (162 atoms): 1,758 to 5,861 s each on 4 vCPUs (AMD EPYC, Intel Xeon).", "r²SCAN relaxation, 127 runs (162 atoms): 90 to 885 s each on 16 vCPUs (AMD EPYC, Intel Xeon).", "HSE06 single point, 4 runs (162 atoms): 445 to 780 s each on 16 vCPUs (AMD EPYC, Intel Xeon)."]}